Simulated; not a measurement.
{"formula": "SiC", "space_group": "P3m1", "property": "refractive index and optical absorption", "method": {"name": "r²SCAN by independent particles, moved to HSE06's gap, without excitons, local fields, phonons or spin–orbit coupling", "program": "our DFT code", "known_error": "In our tests on 54 crystals with direct gaps over 1.2 eV, it missed the refractive index measured below the gap by 3% on average, while Abbe numbers were about a quarter too high, and absorption near the edge was often only half the measured."}, "notes": ["The onsets share the error of HSE06's gap. In our tests on 150 semiconductors to which it gave 1 to 4 eV, HSE06 missed the measured gap by 0.3 eV on average, and was up to about 1 eV too narrow in ionic ones.", "The remaining notes are on the crystal's structure and ground state.", "The gap in r²SCAN is typically 20 to 30% too narrow, by our tests."], "caution": "The crystal's structure or ground state is in some doubt; see the notes after the results.", "structure": {"cell": {"a": 3.078, "c": 25.182}, "sites": [["Si", "1a", 0, 0, 0], ["Si", "1a", 0, 0, 0.2001], ["Si", "1a", 0, 0, 0.4001], ["Si", "1a", 0, 0, 0.6002], ["Si", "1b", "1/3", "2/3", 0.1001], ["Si", "1b", "1/3", "2/3", 0.5002], ["Si", "1b", "1/3", "2/3", 0.8001], ["Si", "1c", "2/3", "1/3", 0.3001], ["Si", "1c", "2/3", "1/3", 0.7001], ["Si", "1c", "2/3", "1/3", 0.9001], ["C", "1a", 0, 0, 0.075], ["C", "1a", 0, 0, 0.275], ["C", "1a", 0, 0, 0.4751], ["C", "1a", 0, 0, 0.6752], ["C", "1b", "1/3", "2/3", 0.1753], ["C", "1b", "1/3", "2/3", 0.5754], ["C", "1b", "1/3", "2/3", 0.8753], ["C", "1c", "2/3", "1/3", 0.3753], ["C", "1c", "2/3", "1/3", 0.775], ["C", "1c", "2/3", "1/3", 0.9751]], "relaxed_in": "r²SCAN", "starting_structure": "a measured one from the Crystallography Open Database"}, "values": {"refractive_index_at_long_wavelengths": 2.5, "electronic_permittivity": 6.25, "refractive_index_at_589_nm": 2.57, "refractive_index_at_589_nm_by_polarisation": {"across c": 2.55, "along c": 2.6}, "birefringence_at_long_wavelengths": 0.037, "birefringence_at_589_nm": 0.045, "abbe_number": 31, "onset_of_direct_absorption_at_1_per_μm_eV": 4.66, "onset_above_band_gap_eV": 1.76, "onset_of_direct_absorption_at_10_per_μm_eV": 5.38, "direct_absorption_at_589_nm_per_μm": 0, "efficiency_of_an_ideal_solar_cell_0.5_μm_thick_by_direct_absorption_percent": 0.0}, "measured": ["Measured on SiC (3C, F-43m): electronic permittivity 6.52.", "Measured on SiC (3C, F-43m): electronic permittivity 6.5.", "Measured on SiC (α): electronic permittivity 6.7 (from n squared).", "Measured on SiC (trigonal): refractive index 2.654 (293 K).", "Measured on SiC (4-layer polytype, P63mc): refractive index 2.6335 (at 691 nm, in the basal plane, 300 K, Shaffer's dispersion data).", "Measured on SiC (6-layer polytype, P63mc): refractive index 2.69 (at 589.3 nm, along c).", "Measured on SiC (phase not stated): refractive index 2.67 (at 589 nm).", "Measured on SiC (phase not stated): refractive index 2.68 (at 496 nm, in the basal plane).", "Measured on SiC (phase not stated): refractive index 2.65 (visible).", "Measured on SiC (6H, P63mc): refractive index 2.68 (at 620 nm, along c, 293 K).", "Measured on SiC (6-layer polytype, P63mc): size of the birefringence 0.043 (at 589 nm, Thibault's sodium-light value).", "Measured on SiC (hexagonal (synthetic moissanite), P63mc): size of the birefringence 0.043 (single crystal, at 589 nm)."], "ground_state": {"method": "r²SCAN", "program": "our DFT code", "energy_above_hull_meV_per_atom": 0, "magnetic_order": "none"}, "notes_on_the_results": {"notes": ["Every transition is moved up by 0.58 eV, which makes the least direct gap 4.12 eV, as in HSE06. The band gap in HSE06 is 2.90 eV, and without phonons nothing is absorbed between the two.", "The transition across r²SCAN's least direct gap, at M, is weak: its Kane energy 2|p|²/m is 0.02 eV, as a mean over polarisations (0.02 across c and 0.00 along c). The first transition at that point whose mean Kane energy is 1 eV or more lies 0.99 eV higher.", "Direct absorption that is under 1 per μm, but can still matter in a thick piece, begins at the least direct gap of 4.12 eV.", "Some polarisation reaches 1 per μm at 4.63 eV, and at 4.72 eV all of them do, a spread of 0.09 eV. By axis, it is first reached at 4.72 eV across c and 4.63 eV along c.", "Up to 11 eV, the mean ε₂, smoothed, has a peak of 17 at 8.1 eV.", "Sunlight (AM1.5G) offers 2.5 mA/cm² above the band gap of 2.90 eV, of which a film 500 nm thick on a mirror, with no reflection at its front, absorbs 0.0 by direct transitions. With only the radiative loss of a perfect absorber with that gap, a film's efficiency would be 0.0%. With so indirect a gap a real film also absorbs with a phonon's help, as silicon does, and could be far more efficient.", "The remaining notes are on the crystal's structure and ground state.", "Another structure of this formula is level with the crystal within the error of its estimate. The estimate rests on a stored DFT result in VASP's r²SCAN, shifted by a fit to the scale of our DFT code's r²SCAN. Only the shift depends on a structure that a learned potential relaxed."]}, "run_times": {"this_property": ["Our DFT code, HSE06 single point (20 atoms, 64 k-points): 47 s on 16 vCPUs (Intel Xeon).", "Our DFT code, r²SCAN single point with independent-particle optics, 2 runs (20 atoms, 144 k-points): 12 s (1 k-point for the optics, 32 empty bands) and 3.3 min (50 empty bands) on 4 vCPUs (AMD EPYC).", "Together these used 26 vCPU-minutes."]}}